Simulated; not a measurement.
{"formula": "V5ZnAl4", "space_group": "P4/mmm", "property": "relaxed structure and formation energy", "method": {"name": "r²SCAN", "program": "dft", "known_error": "On magnetic metals in our tests, it missed measured formation enthalpies by 0.08 eV per atom and volumes by 2% on average. Its competing phases and elements may have used any of our builds. Put on one zero, their energies agreed within 0.13 meV per atom in nine of ten, but about one magnetic run in fifty ended in another state."}, "notes": ["A learned potential took the relaxation's first steps, and DFT finished it. No distortion of lower symmetry was looked for, except any that an order of spins or orbitals brings, so the crystal may be unstable against one.", "In our tests the cohesive energies of 22 transition metals missed by 0.4 eV per atom on average, and a compound carries its elements' errors in proportion.", "The states at the Fermi level are averaged over about 0.1 eV.", "A label such as V1 counts that element's sites, in the structure's order.", "The formation energy is relative to bcc V, hcp Zn and fcc Al.", "Our list of phases has no other structure of this formula, so none was compared.", "r²SCAN can give a metal moments that are too large, or that the real one lacks, and can choose the wrong order.", "r²SCAN's large moments on V made several metals' volumes over 5% too large in our tests."], "values": {"formation_energy_eV_per_atom": -0.272, "energy_above_hull_meV_per_atom": 38, "cohesive_energy_eV_per_atom": 4.19, "band_gap_eV": 0.0, "states_at_fermi_level_per_eV_per_atom": 0.66, "unenhanced_sommerfeld_coefficient_mJ_per_K2_per_mol_of_atoms": 1.56, "density_g_per_cm3": 4.95, "volume_Å3_per_atom": 14.36, "magnetic_order": "antiferromagnetic", "kind_of_order_is_decided_in_this_method": true, "net_moment_μB_per_formula_unit": 0.0, "dimensions_of_bonding": 3, "is_polar": false, "nearest_neighbours_Å": {"Al–Al": 2.67, "V–V": 2.67, "Zn–Zn": 2.67}, "neighbours": {"V1": "4 V at 2.67 Å and 8 Al at 2.78 Å [cuboctahedron]", "V2": "4 V at 2.67 Å and 8 Al (4 at 2.74 and 4 at 2.79 Å) [cuboctahedron]", "V3": "4 V at 2.67 Å, 4 Al at 2.75 Å and 4 Zn at 2.76 Å [cuboctahedron]", "Zn": "4 Zn at 2.67 Å and 8 V at 2.76 Å [cuboctahedron]", "Al1": "4 Al at 2.67 Å and 8 V (4 at 2.78 and 4 at 2.79 Å) [cuboctahedron]", "Al2": "4 Al at 2.67 Å and 8 V (4 at 2.74 and 4 at 2.75 Å) [cuboctahedron]"}, "lowest_mixture_of_other_formulas": [{"formula": "VAl", "space_group": "P2_1/m", "share_of_atoms": 0.767, "formation_energy_eV_per_atom": -0.351, "structure_is_from": "OQMD"}, {"formula": "V2Zn3", "space_group": "I4/mmm", "share_of_atoms": 0.167, "formation_energy_eV_per_atom": -0.134, "structure_is_from": "Alexandria"}, {"formula": "V3Al", "space_group": "Fm-3m", "share_of_atoms": 0.067, "formation_energy_eV_per_atom": -0.278, "structure_is_from": "our own calculations"}], "energy_above_that_mixture_meV_per_atom": 38}, "structure": {"cell": {"a": 2.665, "c": 20.217}, "sites": [["V", "1a", 0, 0, 0], ["V", "2g", 0, 0, 0.2031], ["V", "2g", 0, 0, 0.4002], ["Zn", "1d", 0.5, 0.5, 0.5], ["Al", "2h", 0.5, 0.5, 0.1012], ["Al", "2h", 0.5, 0.5, 0.3013]], "relaxed_in": "r²SCAN", "before_relaxation": {"source": "a calculated one from the Alexandria database", "space_group": "P4/mmm", "cell": {"a": 2.653, "c": 20.116}, "sites": [["V", "1a", 0, 0, 0], ["V", "2g", 0, 0, 0.2], ["V", "2g", 0, 0, 0.3993], ["Zn", "1d", 0.5, 0.5, 0.5], ["Al", "2h", 0.5, 0.5, 0.1], ["Al", "2h", 0.5, 0.5, 0.3008]]}}, "notes_on_the_results": {"notes": ["The hull is built from a list of measured and predicted phases of these elements, in the same method. Most of those were relaxed by a learned potential and then loosely by DFT, which in a few left the potential's cell as it was. Where a further search of such a phase's structure and magnetic order ended lower and lowers the hull, that result counts."]}, "run_times": {"relaxation_and_ground_state": ["The learned potential PET-OMat, first guess at the structure, which DFT may not use (10 atoms): 9 s on 4 vCPUs (AMD EPYC).", "r²SCAN single point, 16 runs (10 atoms): from 10 s (72 k-points, spin-polarised) to 31 s (324 k-points, spin-polarised, light settings) on 4 vCPUs (AMD EPYC), summing to 5.0 min.", "r²SCAN single point, 21 runs (20 atoms, spin-polarised): from 7 s to 33 s (both of those: 162 k-points, light settings) on 16 vCPUs (AMD EPYC), summing to 5.3 min.", "r²SCAN relaxation, 6 runs (spin-polarised): from 13 s (10 atoms, 288 k-points, 5 steps) to 28 s (20 atoms, 169 k-points, 7 steps) on 16 vCPUs (AMD EPYC), summing to 1.8 min.", "r²SCAN single point with band energies (20 atoms, 400 k-points, bands at 101 k-points, spin-polarised): 38 s on 16 vCPUs (AMD EPYC).", "Together these used 2.4 vCPU-hours."]}}